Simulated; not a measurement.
{"formula": "RhPTe", "space_group": "Pbca", "property": "refractive index and optical absorption", "method": {"name": "r²SCAN by independent particles, moved to HSE06's gap, without excitons, local fields, phonons or spin–orbit coupling", "program": "dft", "known_error": "In our tests on 54 crystals with direct gaps over 1.2 eV, it missed the refractive index measured below the gap by 3% on average, while Abbe numbers were about a quarter too high, and absorption near the edge was often only half the measured."}, "notes": ["If p, d or f levels of Te form a band edge, spin–orbit coupling mixes them, which can brighten a weak or forbidden transition, though not one that parity forbids, and can shrink the spread between polarisations.", "The onsets share the error of HSE06's gap. In our tests on 13 compounds of Ru, Rh or Os without moments, to which it gave under 2.3 eV, HSE06's gap was always wider than the measured one, by 0.35 eV on average.", "Coordinates of k are in the reciprocal axes of the conventional cell."], "caution": "The crystal's structure or ground state is in some doubt; see the notes after the results.", "structure": {"cell": {"a": 6.067, "b": 6.173, "c": 12.196}, "sites": [["Rh", "8c", 0.0211, 0.1771, 0.1145], ["P", "8c", 0.1272, 0.6769, 0.5632], ["Te", "8c", 0.1165, 0.0725, 0.3258]], "relaxed_in": "r²SCAN", "starting_structure": "a calculated one from the Alexandria database"}, "values": {"refractive_index_at_long_wavelengths": 4.26, "electronic_permittivity": 18.1, "refractive_index_at_589_nm": 5.34, "refractive_index_at_589_nm_by_polarisation": {"along a": 5.29, "along b": 5.39, "along c": 5.36}, "birefringence_at_long_wavelengths": 0.031, "birefringence_at_589_nm": 0.103, "abbe_number": null, "onset_of_direct_absorption_at_1_per_μm_eV": 1.5, "onset_above_band_gap_eV": 0.42, "onset_of_direct_absorption_at_10_per_μm_eV": 1.73, "direct_absorption_at_589_nm_per_μm": 35, "efficiency_of_an_ideal_solar_cell_0.5_μm_thick_by_direct_absorption_percent": 21.1}, "ground_state": {"method": "r²SCAN", "program": "dft", "energy_above_hull_meV_per_atom": 0, "magnetic_order": "none"}, "notes_on_the_results": {"notes": ["Every transition is moved up by 0.39 eV, which makes the least direct gap 1.44 eV, as in HSE06. The band gap in HSE06 is 1.08 eV, and without phonons nothing is absorbed between the two.", "The transition across r²SCAN's least direct gap, at a point near k = (0, 0.33, 0.11), is weak: its Kane energy 2|p|²/m is 0.29 eV, as a mean over polarisations (0.00 along a, 0.08 along b and 0.79 along c). The first transition at that point whose mean Kane energy is 1 eV or more lies 0.58 eV higher.", "Some polarisation reaches 1 per μm at 1.44 eV, and at 1.57 eV all of them do, a spread of 0.13 eV. By axis, it is first reached at 1.57 eV along a, 1.52 eV along b and 1.44 eV along c.", "Up to 8 eV, the mean ε₂, smoothed by 0.1 eV, has a peak of 25 at 3.2 eV.", "Light of 589 nm lies above the direct gap, so the index there is the real part of a complex one, which we haven't tested and which can change fast with the wavelength. The mean index doesn't rise from 656 nm to 486, where it is 5.57 and 4.86, so it has no Abbe number.", "Sunlight (AM1.5G) offers 44.6 mA/cm² above the band gap of 1.08 eV, of which a film 500 nm thick on a mirror, with no reflection at its front, absorbs 29.6 by direct transitions. With only the radiative loss of a perfect absorber with that gap, a film's efficiency would be 21.1%. With so indirect a gap a real film also absorbs with a phonon's help, as silicon does, and could be far more efficient.", "The remaining notes are on the crystal's structure and ground state.", "Learned potentials relaxed some other structures of this formula and put them higher, and DFT didn't calculate them, so one may still be lower.", "Without spin–orbit coupling, a narrow gap in r²SCAN of a compound of Sb, Te, Hg or Tl can be too wide as well as too narrow."]}, "run_times": {"this_property": ["HSE06 single point with band energies (24 atoms, 75 k-points, bands at 12 k-points): 65 s on 32 vCPUs (AMD EPYC).", "HSE06 single point (24 atoms, 75 k-points): 40 s on 32 vCPUs (AMD EPYC).", "r²SCAN single point with independent-particle optics (24 atoms, 64 k-points, 281 bands, k·p interpolation between the k-points): 3.4 min on 4 vCPUs (Intel Xeon).", "r²SCAN single point with independent-particle optics (24 atoms, 64 k-points, 1 k-point for the optics, 74 empty bands): 63 s on 4 vCPUs (AMD EPYC).", "Together these used 74 vCPU-minutes."]}}